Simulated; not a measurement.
{"formula": "Sr2PdHfO6", "space_group": "P2_1/c", "property": "relaxed structure and formation energy", "method": {"name": "r²SCAN", "program": "dft", "known_error": "On oxides and halides in our tests, it missed measured formation enthalpies by 0.07 eV per atom and volumes by 1% on average. Its competing phases and elements may have used any of our builds. Put on one zero, their energies agreed within 0.13 meV per atom in nine of ten, but about one magnetic run in fifty ended in another state."}, "notes": ["A learned potential took the relaxation's first steps, and DFT finished it. No distortion of lower symmetry was looked for, except any that an order of spins or orbitals brings, so the crystal may be unstable against one.", "The values with spin–orbit coupling rest on a further run, with no atom moved. All the others leave it out.", "The hull is built from a list of measured and predicted phases of these elements, in the same method. Most of those were relaxed by a learned potential and then loosely by DFT, which in a few left the potential's cell as it was.", "In our tests the cohesive energies of 22 transition metals missed by 0.4 eV per atom on average, and a compound carries its elements' errors in proportion.", "A label such as O1 counts that element's sites, in the structure's order.", "Our list of phases has no other structure of this formula, so none was compared.", "In our tests on compounds of Rh, Ir, Pd, Pt or Au with oxygen or a halogen, the gap in r²SCAN was typically 30 to 50% narrower than HSE06's, which may itself be too wide."], "values": {"formation_energy_eV_per_atom": -2.646, "energy_above_hull_meV_per_atom": 0, "cohesive_energy_eV_per_atom": 5.76, "band_gap_eV": 1.7, "gap_is_direct": false, "least_direct_gap_eV": 1.71, "density_g_per_cm3": 7.2, "volume_Å3_per_atom": 12.82, "magnetic_order": "none", "formation_energy_with_spin_orbit_eV_per_atom": -2.648, "band_gap_with_spin_orbit_eV": 1.67, "least_direct_gap_with_spin_orbit_eV": 1.69, "dimensions_of_bonding": 3, "is_polar": false, "nearest_neighbours_Å": {"Pd–O": 1.99, "Hf–O": 2.05, "Sr–O": 2.55}, "neighbours": {"Sr": "12 O at 2.55 to 3.20 Å [distorted SrO₁₂ cuboctahedron]", "Pd": "6 O (2 at 1.99 and 4 at 2.00 Å) [PdO₆ octahedron]", "Hf": "6 O (4 at 2.05 and 2 at 2.06 Å) [HfO₆ octahedron]", "O1": "1 Pd at 1.99 Å, 1 Hf at 2.06 Å (Pd–O–Hf 163°) and 4 Sr (3 at 2.57 to 2.82 and 1 at 3.20 Å)", "O2": "1 Pd at 2.00 Å, 1 Hf at 2.05 Å (Pd–O–Hf 163°) and 4 Sr at 2.57 to 3.19 Å", "O3": "1 Pd at 2.00 Å, 1 Hf at 2.05 Å (Pd–O–Hf 162°) and 4 Sr at 2.55 to 3.14 Å"}, "shortest_distances_of_other_pairs_Å": {"Sr–Pd": 3.37, "Sr–Hf": 3.38, "Sr–Sr": 3.98, "Pd–Hf": 4.0}, "lowest_mixture_of_other_formulas": [{"formula": "SrHfO3", "space_group": "Pnma", "share_of_atoms": 0.5, "formation_energy_eV_per_atom": -3.652, "structure_is_from": "the Materials Project"}, {"formula": "Sr2Pd3O8", "space_group": "C2/m", "share_of_atoms": 0.3, "formation_energy_eV_per_atom": -1.389, "structure_is_from": "Alexandria"}, {"formula": "Sr7Pd4O15", "space_group": "Pc", "share_of_atoms": 0.2, "formation_energy_eV_per_atom": -1.985, "structure_is_by_analogy": true}], "energy_above_that_mixture_meV_per_atom": -7}, "structure": {"cell": {"a": 5.676, "b": 5.649, "c": 9.799, "beta": 125.29}, "sites": [["Sr", "4e", 0.2455, 0.0182, 0.749], ["Pd", "2a", 0, 0, 0], ["Hf", "2d", 0.5, 0, 0.5], ["O", "4e", 0.1927, 0.2285, 0.4714], ["O", "4e", 0.2412, 0.7218, 0.4706], ["O", "4e", 0.3019, 0.0061, 0.2463]], "relaxed_in": "r²SCAN", "before_relaxation": {"source": "a guess, made by putting other elements into another crystal's structure, and relaxing or resizing it with learned potentials", "space_group": "P2_1/c", "cell": {"a": 5.67, "b": 5.652, "c": 9.793, "beta": 125.26}, "sites": [["Sr", "4e", 0.2466, 0.0167, 0.7497], ["Pd", "2a", 0, 0, 0], ["Hf", "2d", 0.5, 0, 0.5], ["O", "4e", 0.1913, 0.2276, 0.4709], ["O", "4e", 0.2432, 0.7207, 0.4712], ["O", "4e", 0.302, 0.006, 0.2463]]}}, "notes_on_the_results": {"notes": ["Through its 12 O, Sr shares faces with 6 Sr, 4 Pd and 4 Hf, and corners with 12 Sr. Through its 6 O, Pd shares faces with 8 Sr, and corners with 6 Hf. Through its 6 O, Hf shares faces with 8 Sr, and corners with 6 Pd.", "The formation energy is relative to fcc Sr (ferromagnetic in r²SCAN, unlike the real metal; the moments lower that metal by about 8 meV per Sr atom), fcc Pd (ferromagnetic in r²SCAN, unlike the real metal; the moments lower that metal by about 10 meV per Pd atom), hcp Hf and O₂ molecules.", "The relaxed crystal is itself among the listed phases, one built by analogy with a form of Sr₂HfSnO₆.", "No moments survive from a start with parallel spins.", "The band gap is indirect, from the zone-boundary point k = (0.5, 0.5, −0.5) to Γ. The least direct gap lies at Γ. Here k is in the reciprocal axes of the conventional cell."]}, "run_times": {"relaxation_and_ground_state": ["The learned potential PET-MAD, first guess at the structure, which DFT may not use (20 atoms): 10 s on 4 vCPUs (AMD EPYC).", "r²SCAN single point, 2 runs (20 atoms): 13 s (24 k-points) and 26 s (36 k-points, spin-polarised) on 4 vCPUs (AMD EPYC).", "r²SCAN single point (20 atoms, 150 k-points): 13 s on 16 vCPUs (AMD EPYC).", "r²SCAN relaxation (20 atoms, 36 k-points, 4 steps): 8 s on 16 vCPUs (AMD EPYC).", "r²SCAN single point with band energies, 2 runs (20 atoms, 36 k-points): 12 s (bands at 96 k-points) and 12 s (bands at 43 k-points) on 16 vCPUs (AMD EPYC).", "r²SCAN single point with band energies (20 atoms, 36 k-points, bands at 15 k-points): 19 s on 4 vCPUs (AMD EPYC).", "r²SCAN+SOC single point with band energies (20 atoms, 24 k-points, bands at 13 k-points): 15 s on 16 vCPUs (AMD EPYC).", "Together these used 21 vCPU-minutes."]}}